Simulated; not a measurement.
{"formula": "Ag6(AsF6)F6", "space_group": "R-3", "property": "Bader charges", "method": {"name": "r²SCAN, with Bader's analysis of the density", "program": "our DFT code", "known_error": "In our tests on over 100 crystals, our DFT code's and VASP's mean charges of an element differed by 0.01 e in the median, and by about 0.3 e at most, in perchlorates, where our DFT code's match a calculation with all the electrons."}, "notes": ["A Bader charge is not an oxidation state: in a salt it's usually smaller, and in an alloy it also counts how the atoms share the space.", "Our own script averages the atoms' charges, and gives any maximum of the density on a bond between two like atoms of a non-metal or metalloid to those atoms.", "Electrons between the atoms, as in an electride, count as an atom's unless the density has a maximum there.", "The remaining notes are on the crystal's structure and ground state.", "Without a U, r²SCAN can turn an insulating oxide or halide with moments into a metal.", "r²SCAN can give a metal moments that are too large, or that the real one lacks, and can choose the wrong order."], "caution": "The crystal's structure or ground state is in some doubt; see the notes after the results.", "values": {"mean_charges_e": {"Ag": 0.88, "As": 3.24, "F": -0.71}, "mean_basin_volumes_Å3": {"Ag": 20.2, "As": 5.1, "F": 14.0}}, "structure": {"cell": {"a": 10.173, "c": 9.873}, "sites": [["Ag", "18f", 0.0333, 0.2406, 0.6414], ["As", "3a", 0, 0, 0], ["F", "18f", 0.0171, 0.2323, 0.3939], ["F", "18f", 0.0594, 0.1603, 0.8982]], "relaxed_in": "r²SCAN", "starting_structure": "a calculated one from the Open Quantum Materials Database"}, "ground_state": {"method": "r²SCAN", "program": "our DFT code", "energy_above_hull_meV_per_atom": 32, "magnetic_order": "ferromagnetic", "kind_of_order_is_decided_in_this_method": false}, "notes_on_the_results": {"notes": ["The remaining notes are on the crystal's structure and ground state.", "The magnetic order is undecided, since a rougher run with opposed spins, which are slight within the atomic spheres, ended near or below parallel spins and wasn't followed up.", "The ground state's Fermi level lies about 0.2 eV below a gap of about 1.2 eV, with 1 hole between them for every 19 atoms."]}, "run_times": {"this_property": ["Our DFT code, r²SCAN single point with Bader charges (19 atoms, 320 k-points, spin-polarised): 59 s on 16 vCPUs (AMD EPYC)."]}}